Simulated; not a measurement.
{"formula": "HfZr3O", "space_group": "Pm-3m", "property": "surface energy and work function", "of": {"face": "(1 1 0)", "terminations": ["2 Zr, with HfZrO at 1.60 Å beneath it as cut", "HfZrO, with 2 Zr at 1.60 Å beneath it as cut"]}, "method": {"name": "r²SCAN on a slab", "program": "dft", "known_error": "In our r²SCAN tests, work functions were 0.2 eV too low on average and up to 0.7 (37 faces of 16 crystals), and five elements' mean surface energies within 21% of measurement; compounds' are untested."}, "notes": ["The surface stress is rough: in our test on one face of a metal, it went from 0.8 to 1.9 N/m with the mesh and the thickness.", "The cut breaks 20.6 Hf–Zr (3.21 Å), 20.6 Zr–Zr (3.21 Å) and 6.9 Zr–O (2.27 Å) bonds per nm², for the two new faces together.", "The slab's two sides differ, so its energy and stress are their means, and any pair of numbers is in the order of the terminations.", "The slab is bare and stoichiometric. A learned potential (PET-OMat) chose its cut and starting positions, from which r²SCAN relaxed it, with its middle held. A reconstruction may have been missed, and no other thickness was tried.", "The values leave out spin–orbit coupling."], "values": {"mean_surface_energy_J_per_m2": 2.08, "work_function_eV": [3.18, 3.11], "mean_tensile_surface_stress_averaged_over_directions_N_per_m": 1.7, "outer_atoms_move_out_from_slab_middle_A": [{"Zr": -0.12}, {"Hf": -0.17, "Zr": -0.08, "O": -0.15}]}, "structure": {"cell": {"a": 4.534}, "sites": [["Hf", "1a", 0, 0, 0], ["Zr", "3c", 0, 0.5, 0.5], ["O", "1b", 0.5, 0.5, 0.5]], "relaxed_in": "r²SCAN", "starting_structure": "a calculated one from the Alexandria database", "slab": {"atoms": 25, "thickness_A": 16.0, "surface_cell": {"a": 4.53, "b": 6.41, "gamma": 90.0}}}, "ground_state": {"method": "r²SCAN", "program": "dft", "energy_above_hull_meV_per_atom": 38, "magnetic_order": "none"}, "notes_on_the_results": {"notes": ["Another cut of this face gives 2.07 J/m²."]}, "run_times": {"this_property": ["The learned potential PET-OMat, first guess at the structure, which DFT may not use (5 atoms): 7 s on 4 vCPUs (AMD EPYC).", "The learned potential PET-OMat, screening and relaxations of candidate slabs, 3 runs (at most 112 atoms): from 35 s (1 face) to 1.7 min (7 faces) on 16 vCPUs (AMD EPYC), summing to 3.0 min.", "r²SCAN relaxation in a fixed cell, 2 runs (cell with vacuum): 74 s (15 atoms, 64 k-points, 5 steps) and 76 s (30 atoms, 36 k-points, 6 steps) on 4 vCPUs (Intel Xeon).", "r²SCAN relaxation in a fixed cell (60 atoms, 24 k-points, cell with vacuum, 5 steps): 2.1 min on 16 vCPUs (AMD EPYC).", "r²SCAN single point, 4 runs: from 13 s (5 atoms, 2,160 k-points) to 98 s (10 atoms, 1,125 k-points) on 4 vCPUs, summing to 3.5 min.", "r²SCAN single point, 2 runs (cell with vacuum): 87 s (30 atoms, 81 k-points) and 2.1 min (60 atoms, 45 k-points) on 16 vCPUs (AMD EPYC).", "r²SCAN relaxation in a fixed cell, 2 runs (cell with vacuum): 55 s (25 atoms, 48 k-points, 5 steps) and 67 s (50 atoms, 24 k-points, 6 steps) on 16 vCPUs (AMD EPYC).", "r²SCAN single point, 3 runs: from 23 s (10 atoms, 1,134 k-points) to 78 s (50 atoms, 54 k-points, cell with vacuum) on 16 vCPUs (AMD EPYC), summing to 2.6 min.", "r²SCAN single point (5 atoms, 2,268 k-points): 40 s on 4 vCPUs (AMD EPYC).", "Together these used 4.0 vCPU-hours.", "These runs were for 5 cuts of its faces together."]}}